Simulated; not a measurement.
{"formula": "YInO3", "space_group": "P6_3cm", "property": "spontaneous polarisation and its reversal", "method": {"name": "r²SCAN, by the Berry phase along a path from a relaxed non-polar structure, at 0 K", "program": "The DFT code, with our own scripts for that structure, the path, the branch and the barrier", "known_error": "In our tests on 22 ferroelectric phases, the polarisation at 0 K was typically 28% from the one measured at finite temperature and usually too high, by half or more in all five with barriers under 5 meV per atom. At worst it was 6.6 times the measured one in SrBi₂Ta₂O₉ and 3.5 times in Sn₂P₂S₆, or 1.9 and 2.3 times other published values, which we took up only after seeing those misses. No measurement tests the barrier or the field."}, "notes": ["The polarisation is the change from the reference, a non-polar structure halfway to the reversed crystal, on the one branch that the Berry phase follows over 5 points of a path from there to the crystal, which are interpolated and not relaxed. It is the charge that this route carries, and one that moves other atoms, or turns whole molecules, can give another size or the opposite sign.", "The reference was relaxed with its symmetry held, and is given with its own axes, origin and order of sites.", "The shifts of the crystal's sites run from the reference to the crystal, and are measured from the mean of the O atoms.", "The reference is the top of the path. Another route could be easier.", "The ideal field comes from the path's steepest slope of the energy against the polarisation, with the whole crystal turning over at once. Real crystals switch at far lower fields, by moving the walls between domains, if they don't break down first.", "The remaining notes are on the crystal's structure and ground state.", "The gap in r²SCAN is typically 20 to 30% too narrow, by our tests."], "caution": "The crystal's structure or ground state is in some doubt; see the notes after the results.", "structure": {"cell": {"a": 6.288, "c": 12.27}, "sites": [["Y", "2a", 0, 0, 0], ["Y", "4b", "1/3", "2/3", 0.0357], ["In", "6c", 0.3334, 0, 0.2703], ["O", "2a", 0, 0, 0.3023], ["O", "4b", "1/3", "2/3", 0.2422], ["O", "6c", 0.3059, 0, 0.0991], ["O", "6c", 0.3623, 0, 0.4397]], "relaxed_in": "r²SCAN", "starting_structure": "a measured one from the Crystallography Open Database"}, "values": {"spontaneous_polarisation_μC_per_cm2": 8.6, "switching_barrier_upper_bound_meV_per_atom": 4.8, "polar_well_depth_upper_bound_meV_per_atom": 4.8, "ideal_switching_field_upper_bound_MV_per_cm": 9.8, "its_components_along_the_axes_μC_per_cm2": {"c": 8.6}, "quanta_between_branches_μC_per_cm2": {"c": 46.8}, "shifts_along_the_polarisation_Å": {"Y1": 0.02, "Y2": 0.12, "In": 0.04, "O1": 0.05, "O2": -0.12, "O3": 0.03, "O4": 0.03}, "reference_band_gap_eV": 2.63, "reference_energy_above_the_crystal_meV_per_atom": 4.8, "reference_structure": {"space_group": "P-3c1", "cell": {"a": 6.29, "c": 12.287}, "sites": [["Y", "2b", 0, 0, 0], ["Y", "4d", "1/3", "2/3", 0.0183], ["In", "6f", 0.3341, 0, 0.25], ["O", "2a", 0, 0, 0.25], ["O", "4d", "1/3", "2/3", 0.2192], ["O", "12g", 0.0289, 0.3474, 0.4205]]}}, "ground_state": {"method": "r²SCAN", "program": "dft", "energy_above_hull_meV_per_atom": 4, "magnetic_order": "none"}, "notes_on_the_results": {"notes": ["The path has a gap at every point that was calculated.", "Another reference, in space group P6_3/mmc, lies 22.1 meV per atom above the crystal. Its unrelaxed path's barrier is 22.1 meV per atom. It gives the same polarisation.", "The remaining notes are on the crystal's structure and ground state.", "Learned potentials relaxed some other structures of this formula and put them higher, and DFT didn't calculate them, so one may still be lower."]}, "run_times": {"this_property": ["The learned potential PET-OMat, screening of polarisation-switching paths (30 atoms, 2 paths): 13 s on 4 vCPUs (AMD EPYC).", "r²SCAN relaxation, 2 runs (30 atoms): 15 s (36 k-points, 5 steps) and 27 s (32 k-points, 6 steps) on 16 vCPUs (AMD EPYC).", "r²SCAN single point (30 atoms, 108 k-points): 5 s on 16 vCPUs (AMD EPYC).", "r²SCAN single point, 2 runs: 8 s (10 atoms, 300 k-points) and 22 s (30 atoms, 108 k-points) on 4 vCPUs (AMD EPYC).", "r²SCAN single point with band energies, 2 runs (30 atoms, 36 k-points): 9 s (bands at 47 k-points) and 18 s (bands at 19 k-points) on 16 vCPUs (AMD EPYC).", "r²SCAN single point with band energies, 2 runs (10 atoms, 98 k-points): 3 s (bands at 21 k-points) and 5 s (bands at 64 k-points) on 4 vCPUs (AMD EPYC).", "r²SCAN single point with Berry-phase polarisation, 10 runs (30 atoms, 32 k-points): 35 s to 1.8 min each on 4 vCPUs (AMD EPYC), summing to 8.8 min.", "Together these used 58 vCPU-minutes."]}}